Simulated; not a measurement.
{"formula": "Rb2HgBe2Br6", "space_group": "P-1", "property": "relaxed structure and formation energy", "method": {"name": "r²SCAN+rVV10", "program": "our DFT code"}, "notes": ["The values with spin–orbit coupling rest on a further run, with no atom moved. All the others leave it out. In our tests on six compounds, our DFT code and VASP differed by 0.01 eV per atom on average in the coupling's effect on the formation energy.", "The hull is built from a list of measured and predicted phases of these elements, in the same method. Most of those were relaxed by a learned potential and then loosely by DFT, which in a few left the potential's cell as it was.", "A label such as Br1 counts that element's sites, in the structure's order.", "The formation energy is relative to bcc Rb, solid Hg, hcp Be and solid Br₂.", "Our list of phases has no other structure of this formula, so none was compared.", "The gap of a halide in r²SCAN+rVV10 is typically 25 to 35% too narrow, by our tests.", "With spin–orbit coupling a gap in r²SCAN+rVV10 is usually too narrow, so it needn't be nearer the real one than the gap without."], "caution": "Some of these results are doubtful; see the notes after them.", "structure": {"cell": {"a": 6.947, "b": 6.735, "c": 9.242, "alpha": 77.31, "beta": 66.36, "gamma": 63.39}, "sites": [["Rb", "2i", 0.4152, 0.232, 0.7554], ["Hg", "1a", 0, 0, 0], ["Be", "2i", 0.1958, 0.3874, 0.3629], ["Br", "2i", 0.0104, 0.748, 0.4101], ["Br", "2i", 0.1641, 0.3137, 0.1622], ["Br", "2i", 0.4589, 0.733, 0.6469]], "relaxed_in": "r²SCAN+rVV10", "before_relaxation": {"source": "a calculated one from the Alexandria database", "space_group": "P-1", "cell": {"a": 7.179, "b": 7.26, "c": 9.852, "alpha": 80.03, "beta": 68.72, "gamma": 62.82}, "sites": [["Rb", "2i", 0.376, 0.2585, 0.7395], ["Hg", "1a", 0, 0, 0], ["Be", "2i", 0.27, 0.4202, 0.2933], ["Br", "2i", 0.0793, 0.7269, 0.3587], ["Br", "2i", 0.2002, 0.2913, 0.1546], ["Br", "2i", 0.4434, 0.751, 0.6486]]}}, "values": {"formation_energy_eV_per_atom": -1.334, "energy_above_hull_meV_per_atom": 62, "cohesive_energy_eV_per_atom": 3.07, "band_gap_eV": 4.49, "gap_is_direct": false, "least_direct_gap_eV": 4.71, "density_g_per_cm3": 4.08, "volume_Å3_per_atom": 32.16, "magnetic_order": "none", "formation_energy_with_spin_orbit_eV_per_atom": -1.323, "band_gap_with_spin_orbit_eV": 4.34, "least_direct_gap_with_spin_orbit_eV": 4.49, "dimensions_of_bonding": 3, "is_polar": false, "nearest_neighbours_Å": {"Be–Br": 2.13, "Rb–Br": 3.42, "Hg–Br": 3.6}, "neighbours": {"Rb": "8 Br at 3.42 to 3.78 Å and 1 Hg at 3.62 Å [1 more Br at 4.45 Å]", "Hg": "8 Br (6 at 3.60 to 3.81 and 2 at 4.30 Å) and 2 Rb at 3.62 Å [2 more Br at 4.88 Å]", "Be": "4 Br at 2.13 to 2.28 Å [BeBr₄ tetrahedron, angles 99 to 114°]", "Br1": "2 Be at 2.23 and 2.28 Å (81° apart), 2 Rb at 3.71 and 3.78 Å and 1 Hg at 3.81 Å", "Br2": "1 Be at 2.14 Å, 3 Rb (1 at 3.50, 1 at 3.68 and 1 at 3.70 Å) and 2 Hg at 3.60 and 4.30 Å", "Br3": "1 Be at 2.13 Å, 3 Rb (1 at 3.42, 1 at 3.44 and 1 at 3.57 Å) and 1 Hg at 3.63 Å"}, "shortest_distances_of_other_pairs_Å": {"Be–Be": 2.93, "Rb–Be": 3.93}, "lowest_mixture_of_other_formulas": [{"formula": "RbBeBr3", "space_group": "C2/m", "share_of_atoms": 0.909, "formation_energy_eV_per_atom": -1.536, "structure_is_from": "OQMD"}, {"formula": "Hg", "share_of_atoms": 0.091}], "energy_above_that_mixture_meV_per_atom": 62}, "notes_on_the_results": {"notes": ["DFT reaches this structure both by itself and after a learned potential has taken the relaxation's first steps. No distortion of lower symmetry was looked for, except any that an order of spins or orbitals brings, so the crystal may be unstable against one.", "The crystal's relaxation moved far from the starting structure.", "Through its 8 Br, Hg shares edges with 2 Hg and 2 Be, and corners with 6 Be. Through its 4 Br, Be shares edges with 1 Hg and 1 Be, and corners with 3 Hg. That count leaves out Rb.", "No moments survive from a start with parallel spins.", "The band gap is indirect, from the zone-boundary point k = (0, 0.5, 0) to a point near k = (0.42, 0.01, 0.23). The least direct gap lies at a point near k = (0.31, −0.06, 0.3). Here k is in the reciprocal axes of the conventional cell."], "on_the_method": {"known_error": "On compounds with a large volume per atom in our tests, it missed measured formation enthalpies by 0.06 eV per atom and volumes by 1.7% on average. Its competing phases and elements may have used any of our builds. Put on one zero, their energies agreed within 0.13 meV per atom in nine of ten, but about one magnetic run in fifty ended in another state."}}, "run_times": {"relaxation_and_ground_state": ["The learned potential PET-MAD, first guess at the structure, which DFT may not use (11 atoms): 15 s on 4 vCPUs (Intel Xeon).", "Our DFT code, r²SCAN+rVV10 single point, 3 runs (11 atoms): from 3 s (24 k-points, spin-polarised) to 14 s (36 k-points, spin-polarised) on 16 vCPUs, summing to 21 s.", "Our DFT code, r²SCAN+rVV10 single point (11 atoms, 18 k-points): 11 s on 4 vCPUs (Intel Xeon).", "Our DFT code, r²SCAN+rVV10 relaxation, 3 runs (11 atoms): from 6 s (18 k-points, 2 steps) to 16 s (18 k-points, 10 steps) on 16 vCPUs (Intel Xeon), summing to 33 s.", "Our DFT code, r²SCAN+rVV10 single point with band energies, 3 runs (11 atoms, 32 k-points): from 4 s (bands at 39 k-points) to 13 s (bands at 77 k-points) on 16 vCPUs, summing to 21 s.", "Our DFT code, r²SCAN+rVV10+SOC single point with band energies, 2 runs (11 atoms, 18 k-points): 10 s (bands at 14 k-points) and 11 s (with a search for the band edges over many further k-points) on 16 vCPUs (Intel Xeon).", "Together these used 27 vCPU-minutes."]}}